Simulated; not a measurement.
{"formula": "Y3CuGeSe7", "space_group": "P6_3", "property": "Seebeck coefficient against doping and temperature", "of": {"carriers": "holes"}, "method": {"name": "Boltzmann equation at a constant relaxation time, on r²SCAN's bands with spin–orbit coupling", "program": "The DFT code and BoltzTraP2 26.3.1", "known_error": "In our only tests with gaps over 1 eV in r²SCAN, on three oxides and TiCoSb, whose gaps reach 2.2 eV, it fell short of all 14 measured coefficients, typically by a third. Our checks add no k-points between the lines that a note describes, so a value can occasionally be off by several times what they show, above all where many bands cross near an edge, as in a supercell."}, "notes": ["Each mass is that of one parabolic band with as many holes and the same conductivity or Seebeck coefficient.", "The values without an axis are for grains of all orientations side by side.", "While one sign of carrier conducts, the coefficient depends on how the relaxation time changes with energy, and not on its length. The second set of values has scattering in proportion to the density of states, which in doped crystals missed measurements by more, nearly always falling short, and sometimes had the wrong sign.", "The highest power factor is sought among the dopings of 10¹⁷ to 10²¹ per cm³ that give the coefficient the carriers' own sign, and leave the Fermi level within 0.5 eV of the gap.", "Doping only moves the Fermi level in the static crystal's bands, which is crude at 10²¹ per cm³. Phonon drag and polarons are left out, and whether the crystal can be so doped or so heated isn't calculated.", "The remaining notes are on the crystal's structure and ground state.", "r²SCAN puts Cu's and Ag's filled d levels too high, so such a compound's gap is typically 0.6 to 1.1 eV too narrow, and can close."], "structure": {"cell": {"a": 10.267, "c": 6.18}, "sites": [["Y", "6c", 0.1406, 0.3573, 0], ["Cu", "2a", 0, 0, 0.4282], ["Ge", "2b", "1/3", "2/3", 0.5832], ["Se", "2b", "1/3", "2/3", 0.2038], ["Se", "6c", 0.0938, 0.5724, 0.7456], ["Se", "6c", 0.1064, 0.2615, 0.4491]], "relaxed_in": "r²SCAN", "starting_structure": "a calculated one from the Materials Project"}, "values": {"net_doping_per_cm3": [1e+18, 1e+19, 1e+20, 1e+21], "seebeck_coefficient_microvolt_per_K": {"300 K": [487, 292, 124, 43], "600 K": [603, 406, 220, 75], "900 K": [667, 472, 278, 105]}, "seebeck_coefficient_with_scattering_by_density_of_states_microvolt_per_K": {"300 K": [433, 237, 54, -21], "600 K": [522, 324, 132, -13], "900 K": [584, 389, 194, 20]}, "seebeck_coefficient_by_axis_microvolt_per_K": {"a": {"300 K": [485, 290, 122, 37], "600 K": [598, 401, 215, 65], "900 K": [660, 464, 269, 92]}, "c": {"300 K": [509, 313, 140, 77], "600 K": [642, 445, 260, 122], "900 K": [710, 522, 329, 159]}}, "conductivity_over_relaxation_time_1e18_per_ohm_m_s": {"300 K": [0.034, 0.33, 2.8, 13], "600 K": [0.021, 0.21, 1.9, 10], "900 K": [0.013, 0.13, 1.3, 8.1]}, "conductivity_over_relaxation_time_by_axis_1e18_per_ohm_m_s": {"a": {"300 K": [0.046, 0.45, 3.8, 17], "600 K": [0.029, 0.28, 2.5, 13], "900 K": [0.017, 0.17, 1.6, 9.9]}, "c": {"300 K": [0.009, 0.09, 0.87, 5.9], "600 K": [0.0072, 0.071, 0.68, 5.2], "900 K": [0.0056, 0.055, 0.54, 4.4]}}, "undoped_seebeck_coefficient_microvolt_per_K": {"600 K": -493, "900 K": -442}, "undoped_seebeck_coefficient_with_scattering_by_density_of_states_microvolt_per_K": {"600 K": -664, "900 K": -547}, "undoped_seebeck_coefficient_by_axis_microvolt_per_K": {"a": {"600 K": -59, "900 K": -131}, "c": {"600 K": -1132, "900 K": -811}}, "undoped_conductivity_over_relaxation_time_1e18_per_ohm_m_s": {"600 K": 6.1e-06, "900 K": 0.0011}, "undoped_conductivity_over_relaxation_time_by_axis_1e18_per_ohm_m_s": {"a": {"600 K": 5.5e-06, "900 K": 0.00087}, "c": {"600 K": 7.5e-06, "900 K": 0.0015}}, "undoped_carriers_of_each_sign_per_cm3": {"600 K": 91000000000000.0, "900 K": 2.1e+16}, "fermi_level_below_the_valence_band_top_eV": {"300 K": [-0.08, -0.02, 0.06, 0.2], "600 K": [-0.24, -0.12, 0.01, 0.18], "900 K": [-0.44, -0.26, -0.08, 0.14]}, "conductivity_mass_in_electron_masses": {"300 K": [0.84, 0.85, 1.0, 2.1], "600 K": [1.3, 1.3, 1.5, 2.7], "900 K": [2.1, 2.1, 2.2, 3.5]}, "seebeck_mass_in_electron_masses": {"300 K": [0.95, 0.95, 1.0, 1.4], "600 K": [1.2, 1.2, 1.2, 1.3], "900 K": [1.3, 1.3, 1.3, 1.3]}, "highest_power_factor_over_relaxation_time_1e10_W_per_m_K2_s": {"300 K": null, "600 K": 10, "900 K": 12}, "doping_at_that_power_factor_per_cm3": {"300 K": null, "600 K": 2e+20, "900 K": 3e+20}, "seebeck_coefficient_at_that_power_factor_microvolt_per_K": {"300 K": null, "600 K": 162, "900 K": 182}, "with_a_coefficient_of_at_least_100_microvolt_per_K": {"highest_power_factor_over_relaxation_time_1e10_W_per_m_K2_s": {"300 K": 4.4}, "doping_at_that_power_factor_per_cm3": {"300 K": 7e+19}, "seebeck_coefficient_at_that_power_factor_microvolt_per_K": {"300 K": 144}}, "gap_of_these_bands_eV": 1.41}, "ground_state": {"method": "r²SCAN", "program": "dft", "energy_above_hull_meV_per_atom": 9, "magnetic_order": "none"}, "notes_on_the_results": {"notes": ["The bands have a gap of 1.41 eV, against a gap of 1.48 eV without spin–orbit coupling.", "Within 0.3 eV of their top, the valence bands have maxima at a point near k = (0, 0, 0.27) (2 valleys, in one spin–orbit branch) and at a point near k = (0, 0, 0.32) (2 valleys, in one spin–orbit branch, 0.11 eV lower). Here k is in the reciprocal axes of the conventional cell. Valleys with a barrier of under 15 meV between them count as one. Where the coupling parts the spins, a valley that is named for a point may lie beside it. Where two bands cross, the interpolation can make the crossing look like a valley.", "The sums count the calculated bands' states within 1.2 eV of the band edges, with BoltzTraP2's limit on the Fermi function's argument (fd._FD_XMAX) set to 60. For the second set, our script finds the mean squared velocity at each energy in bins of 0.005 meV, on up to eight randomly shifted k-meshes.", "BoltzTraP2 interpolated the bands from 283 k-points that symmetry leaves distinct, and misses further points near the edges by about 3 meV. The crystal's lattice planes lie up to 8.9 Å apart, so each k-point near a band edge was put on a line of 16 across the zone, at right angles to those planes. As a check, the sums were repeated with lines of half as many, with other random shifts. That changes the given tables of Seebeck coefficients and conductivities by 1% or less, with a coefficient's size taken as at least 86 μV/K and at most 500. Any that it changes by over 5%, or doesn't give, is null, as is an axis's coefficient wherever its conductivity is. So is any mass or power factor that rests on one, or itself changes by over 10%, or whose best doping isn't settled.", "The undoped values hang on the gap, and the coefficient above all on the assumption that electrons and holes have the same relaxation time. At 600 and 900 K they hold only for a perfect crystal, since a real one's defects can outnumber so few carriers. At 300 K so few carriers cross the gap that they aren't given."]}, "run_times": {"this_property": ["r²SCAN+SOC single point with band energies, 3 runs (24 atoms, 36 k-points): from 85 s (bands at 16 k-points) to 4.2 min (bands at 64 k-points) on 16 vCPUs (Intel Xeon), summing to 8.7 min.", "r²SCAN+SOC single point with band energies, 2 runs (24 atoms, 36 k-points): 3.9 min (bands at 89 k-points) and 3.9 min (bands at 90 k-points) on 16 vCPUs (Intel Xeon).", "BoltzTraP2, band interpolation and Boltzmann transport, 2 runs (24 atoms, 32 bands): 35 s (283 irreducible k-points) and 40 s (229 irreducible k-points) on 4 vCPUs (AMD EPYC).", "BoltzTraP2, band interpolation and search for valleys (24 atoms, 32 bands, 110 irreducible k-points): 2 s on 4 vCPUs (AMD EPYC).", "Together these used 4.5 vCPU-hours."]}}